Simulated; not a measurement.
{"formula": "ZrIrSn", "space_group": "F-43m", "property": "plasma frequency and Fermi velocity", "method": {"name": "r²SCAN", "program": "The DFT code and BoltzTraP2 26.3.1", "known_error": "In our tests on 28 metals, its plasma frequencies missed the measured ones by 13% in the median and were mostly too high, most of all in the magnets Fe and FeSn, at 1.7 and 2.6 times the measured."}, "notes": ["BoltzTraP2 interpolated the bands from 120 irreducible k-points. The sums over the Fermi surface are at 300 K, without spin–orbit coupling. The plasma frequency is Drude's, unscreened. All electrons are taken to have one mean free path λ, which isn't calculated. Correlations that make electrons heavier are left out."], "values": {"plasma_frequency_eV": 3.82, "rms_fermi_velocity_1e5_m_per_s": 2.75, "resistivity_times_mean_free_path_1e-16_ohm_m2": 10.0}, "structure": {"cell": {"a": 6.363}, "sites": [["Zr", "4a", 0, 0, 0], ["Ir", "4c", 0.25, 0.25, 0.25], ["Sn", "4b", 0.5, 0.5, 0.5]], "relaxed_in": "r²SCAN", "starting_structure": "a calculated one from the Open Quantum Materials Database"}, "ground_state": {"method": "r²SCAN", "program": "dft", "energy_above_hull_meV_per_atom": 14, "magnetic_order": "none"}, "notes_on_the_results": {"notes": ["On their own k-mesh, these sums have 1.58 states per eV and atom at the Fermi level.", "The remaining notes are on the crystal's structure and ground state.", "The crystal lies 14 meV per atom above another structure of this formula, one from the Materials Project in space group P-62c."]}, "run_times": {"this_property": ["r²SCAN single point with band energies, 3 runs (3 atoms, 9×9×9 k-mesh): from 8 s (bands at 56 k-points) to 18 s (bands at 320 k-points) on 4 vCPUs (Intel Xeon), summing to 36 s.", "BoltzTraP2, band interpolation and Boltzmann transport, 2 runs (3 atoms, 3 bands): 4 s (120 irreducible k-points) and 5 s (56 irreducible k-points) on 4 vCPUs (AMD EPYC).", "Together these used 3.0 vCPU-minutes."]}}